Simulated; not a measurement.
{"formula": "CsSbBr6", "space_group": "C2/m", "property": "band gap", "method": {"name": "HSE06, without phonons or spin–orbit coupling, but for the values that name the coupling", "program": "dft", "known_error": "In our tests on 31 oxides and halides of Zn, Cd, Ga, In, Ge, Sn or Sb, HSE06's gap was nearly always narrower than the measured one, by 0.55 eV on average."}, "notes": ["HSE06's band edges were sought on its k-mesh, at points where the ground state's bands lie at or near their edges, and where its own levels pointed to a narrower gap. So a place that symmetry doesn't fix is usually taken from those bands, and is only rough.", "The change that spin–orbit coupling makes to the gap is from HSE06 made self-consistent with it.", "Coordinates of k are in the reciprocal axes of the conventional cell."], "caution": "The crystal's structure or ground state is in some doubt; see the notes after the results.", "structure": {"cell": {"a": 10.115, "b": 10.019, "c": 7.14, "beta": 124.82}, "sites": [["Cs", "2a", 0, 0, 0], ["Sb", "2b", 0, 0.5, 0], ["Br", "4i", 0.1944, 0, 0.6763], ["Br", "8j", 0.0438, 0.3207, 0.7834]], "relaxed_in": "r²SCAN+rVV10", "starting_structure": "a calculated one from the Alexandria database"}, "values": {"band_gap_eV": 1.57, "gap_type": "indirect", "valence_top_at": "near k = (0, 0.57, 0)", "conduction_bottom_at": "Γ", "least_direct_gap_eV": 1.68, "least_direct_gap_at": "Γ", "band_gap_with_spin_orbit_eV": 1.56, "least_direct_gap_with_spin_orbit_eV": 1.65}, "ground_state": {"method": "r²SCAN+rVV10", "program": "dft", "energy_above_hull_meV_per_atom": 39, "band_gap_eV": 0.89, "band_gap_with_spin_orbit_eV": 0.9, "magnetic_order": "none"}, "notes_on_the_results": {"notes": ["The remaining notes are on the crystal's structure and ground state.", "The crystal lies 39 meV per atom above another structure of this formula, one built by analogy with a form of CsSbCl₆, in space group C2/c."]}, "run_times": {"this_property": ["HSE06 single point with band energies, 2 runs (8 atoms): 6 s (18 k-points, bands at 1 k-point) and 12 s (60 k-points, bands at 7 k-points) on 16 vCPUs (AMD EPYC).", "HSE06+SOC single point with band energies (8 atoms, 18 k-points, bands at 1 k-point): 38 s on 16 vCPUs (Intel Xeon).", "Together these used 15 vCPU-minutes."]}}